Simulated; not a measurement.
{"formula": "Sr2Rh3CuSn4", "space_group": "P-4m2", "property": "Mössbauer parameters", "of": {"nucleus": "119Sn"}, "method": {"name": "r²SCAN", "program": "dft", "known_error": "In our tests its isomer shifts missed 27 measured ones by 0.12 mm/s on average, and its splittings were typically a quarter off, and too large for tin(II)."}, "notes": ["The parameters are for atoms at rest. Velocities are for the γ ray of 23.87 keV. The splitting has the sign of eQVzz, for the excited level's tabulated quadrupole moment Q of −132 mb (Stone, IAEA, INDC(NDS)-0833, 2021). A site's number counts its element's sites in the structure's order.", "The isomer shift is against CaSnO₃ or SnO₂, from the density at the nucleus by a straight line that is fitted to the measured shifts of 27 sites. How well it ranks similar crystals hasn't been tested.", "Spin–orbit coupling is left out, which can move the gradients at and beside Sn. In our tests it moved some heavy elements' by next to nothing, and Bi's in Bi₂Se₃ by over half."], "values": {"sites": {"Sn1": {"isomer_shift_mm_per_s": 1.75, "quadrupole_splitting_mm_per_s": 0.52, "Vzz_1e21_V_per_m2": -6.22, "asymmetry": 0, "Vzz_axis": "along c"}, "Sn2": {"isomer_shift_mm_per_s": 1.76, "quadrupole_splitting_mm_per_s": 0.69, "Vzz_1e21_V_per_m2": -8.27, "asymmetry": 0, "Vzz_axis": "along c"}, "Sn3": {"isomer_shift_mm_per_s": 1.77, "quadrupole_splitting_mm_per_s": -0.4, "Vzz_1e21_V_per_m2": 4.8, "asymmetry": 0.13, "Vzz_axis": "at right angles to c"}}, "mean_isomer_shift_mm_per_s": 1.76}, "structure": {"cell": {"a": 4.615, "c": 10.478}, "sites": [["Sr", "2g", 0, 0.5, 0.2427], ["Rh", "1a", 0, 0, 0], ["Rh", "2g", 0, 0.5, 0.6277], ["Cu", "1b", 0.5, 0.5, 0], ["Sn", "1c", 0.5, 0.5, 0.5], ["Sn", "1d", 0, 0, 0.5], ["Sn", "2g", 0, 0.5, 0.8786]], "relaxed_in": "r²SCAN", "starting_structure": "a calculated one from the Alexandria database"}, "ground_state": {"method": "r²SCAN", "program": "dft", "energy_above_hull_meV_per_atom": 42, "magnetic_order": "none"}, "notes_on_the_results": {"notes": ["By Löwdin's projections, Sn1's valence shell holds 1.33 s and 2.63 p electrons, of which the p orbital along the axis of Vzz holds 0.96 electrons, and the two across it 0.83 each on average; Sn2's valence shell holds 1.33 s and 2.62 p electrons, of which the p orbital along the axis of Vzz holds 0.97 electrons, and the two across it 0.83 each on average; Sn3's valence shell holds 1.36 s and 2.90 p electrons, of which the p orbital along the axis of Vzz holds 1.02 electrons, and the two across it 0.94 each on average. These counts move charge from anions to cations, so they compare only between sites with like neighbours, and to about 0.03 electron. In our tests an imbalance of under 0.2 electron followed the gradient poorly. In a few test crystals an s electron was worth about +3.6 mm/s of shift, and a p electron −0.4."]}, "run_times": {"this_property": ["r²SCAN single point with electric field gradients (10 atoms, 1,800 k-points): 35 s on 16 vCPUs (AMD EPYC).", "r²SCAN single point with electric field gradients (10 atoms, 800 k-points): 60 s on 4 vCPUs (AMD EPYC).", "r²SCAN single point (10 atoms, 384 k-points): 50 s on 4 vCPUs (AMD EPYC).", "Together these used 17 vCPU-minutes."]}}